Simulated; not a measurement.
{"material": "VB on GaN(0001)", "family": "contacts to nitride semiconductors", "design": {"semiconductor": "GaN", "face": "(0001)", "contact": "VB"}, "name": "VB on GaN(0001)", "semiconductor": "GaN", "semiconductor_face": "(0001)", "contact": "VB", "contact_structure": "relaxed from COD 2107291", "contact_space_group": "Cmcm", "spin": "none, so any magnetic order is left out", "terminating_element": null, "segregated_element": null, "method": "Periodic cells of alternating semiconductor and contact, each with two interfaces and its own orientation of the contact, which takes the strain. The learned potential PET-MAD chose each cell's endings and arrangement. Our DFT code then relaxed all but the semiconductor's middle in r²SCAN (PAW, 480 eV). A barrier joins r²SCAN's Fermi level to the bulk's HSE06 band edges through the electrostatic potential in that middle, with spin–orbit coupling in the valence edge. It is the named face's, and the interface energy is the mean of that face's and the opposite one's. The interface energy is against the bulk semiconductor and the strained contact, whose strain energy is the learned potential's, at the chemical potentials given, which are in the middle of any range that is left free, and against the pure element for any added atoms. That with no reservoir has each cell at the potentials that favour it least, of those that the two crystals allow. A relaxation has settled once its forces are under 0.12 eV/Å and the next step promises under 0.03 eV, or once they are under 0.35 eV/Å and two steps have gained under 0.03 eV.", "check_against_measurements": {"summary": "This method failed its comparison with measurements on such contacts. Against published electron barriers of 13 contacts on GaN and AlN, it was 1.16 eV off (root mean square), though studies of n-type and p-type layers differ by more than that among themselves. Within one study, the difference between two contacts was 1.00 eV off, which is worse than the 0.42 eV of predicting none. AlGaN₂, BN, most compounds and interface energies are unchecked. That comparison came before the search was made to favour stoichiometric faces, and a rerun of most of its cases was still worse than predicting none. The calculated gaps of GaN and AlN are 3.15 and 5.61 eV, against a measured 3.43 (Liu et al., MRS Proceedings) and 6.02 (Physical Review B 82, 075208, 2010). So these values are this method's, and aren't known to be a real contact's.", "properties": {}}, "notes": ["on this polar face the barrier is rough, as the potential's slope in the semiconductor's middle is followed in a straight line to the face", "every interface is clean and at 0 K; the search lets the outer 3 to 4 Å of each crystal mix, which for a reactive metal can take up most or all of the contact, as that may be only 11 Å thick", "the search is short and can miss the lowest arrangement, and the barriers have no image lowering or band bending", "the k-mesh is shifted to leave out the zone's centre, so states at a band's very edge aren't sampled; a negative barrier means that the Fermi level lies in the band, and its size is rough", "VASP supplied the band edges' small steps from the k-mesh to the true extrema, and the spin–orbit shift", "in choosing the cells, any more or less N than a stoichiometric face has was priced at whichever end of the semiconductor's range of chemical potentials favours it least", "the search could add or remove outer atoms, so the element that meets the contact needn't be the one that usually ends this face"], "caution": "Some of these results are doubtful; see the notes after them.", "electron_barrier_eV": 0.39, "hole_barrier_eV": 2.77, "hse06_band_gap_eV": 3.15, "interface_energy_J_per_m2": 1.95, "interface_energy_with_no_reservoir_J_per_m2": 3.67, "values_are": "means over the cells", "cells_without_a_result": 0, "barrier_standard_error_eV": 0.5, "barrier_standard_error_is": "from these cells' scatter", "chemical_potentials_against_the_elements_eV": {"Ga": -0.65, "N": -0.65, "V": -0.92, "B": -0.92}, "cells": [{"contact_face": "(001)", "contact_strains_percent": [-0.7, -2.6], "area_angstrom2": 70.4, "formula": "B58Ga64N73V60", "electron_barrier_eV": -0.11, "hole_barrier_eV": 3.27, "interface_energy_J_per_m2": 2.77, "rough_electron_barrier_at_the_opposite_face_eV": 0.45, "k_mesh": [4, 4, 1], "largest_force_eV_per_angstrom": 0.09, "relaxation_settled": true, "thickest_mixed_layer_angstrom": 1.1, "contact_atoms": 118, "contact_atoms_over_3.6_angstrom_from_the_semiconductors": 68, "structure_from_the_learned_potential": {"lattice_angstrom": [[-1.594, 8.284, 0.0], [-7.971, -2.761, 0.0], [1.704, -2.919, 36.974]], "species": ["B", "V", "V", "B", "V", "B", "V", "V", "V", "B", "B", "B", "B", "B", "V", "B", "V", "V", "V", "V", "B", "V", "B", "B", "N", "B", "V", "V", "V", "V", "V", "V", "B", "B", "B", "N", "N", "N", "N", "N", "N", "N", "N", "Ga", "Ga", "Ga", "Ga", "Ga", "Ga", "Ga", "Ga", "N", "N", "N", "N", "N", "N", "N", "N", "Ga", "Ga", "Ga", "Ga", "Ga", "Ga", "Ga", "Ga", "N", "N", "N", "N", "N", "N", "N", "N", "Ga", "Ga", "Ga", "Ga", "Ga", "Ga", "Ga", "Ga", "N", "N", "N", "N", "N", "N", "N", "N", "Ga", "Ga", "Ga", "Ga", "Ga", "Ga", "Ga", "Ga", "N", "N", "N", "N", "N", "N", "N", "N", "Ga", "Ga", "Ga", "Ga", "Ga", "Ga", "Ga", "Ga", "N", "N", "N", "N", "N", "N", "N", "N", "Ga", "Ga", "Ga", "Ga", "Ga", "Ga", "Ga", "Ga", "N", "N", "N", "N", "N", "N", "N", "N", "Ga", "Ga", "Ga", "Ga", "Ga", "Ga", "Ga", "Ga", "N", "N", "N", "N", "Ga", "N", "N", "Ga", "N", "Ga", "Ga", "Ga", "Ga", "Ga", "N", "Ga", "B", "N", "N", "N", "N", "N", "B", "N", "N", "N", "V", "V", "V", "V", "V", "B", "B", "V", "B", "B", "V", "V", "B", "V", "B", "V", "V", "B", "B", "V", "B", "B", "B", "V", "V", "B", "V", "B", "V", "V", "B", "B", "B", "V", "B", "B", "B", "B", "B", "B", "V", "V", "V", "V", "V", "V", "V", "V", "V", "V", "V", "V", "B", "B", "B", "B", "B", "B", "B", "B", "B", "B", "B", "B", "V", "V", "V", "V", "V", "V", "V", "V", "V", "V", "V", "V", "B", "B", "B", "B", "B", "B"], "cartesian_positions_angstrom": [[-2.575, 7.164, -15.501], [-2.939, 4.941, -15.467], [-3.221, -1.034, -15.453], [-8.67, 2.102, -15.448], [-1.067, 2.65, -15.435], [-2.846, 1.185, -15.434], [-7.18, -2.409, -15.408], [-5.065, 1.26, -15.407], [-6.906, 3.567, -15.388], [-6.821, -0.213, -15.381], [-4.692, 3.464, -15.38], [-6.555, 5.761, -15.37], [-3.367, 6.532, -14.059], [-1.506, 4.237, -14.017], [-1.384, 0.455, -13.995], [-3.62, 0.55, -13.955], [-3.216, 2.768, -13.936], [-9.112, 3.688, -13.938], [-7.225, 1.376, -13.894], [-5.365, -0.966, -13.87], [-7.612, -0.826, -13.838], [-5.078, 5.03, -13.864], [-5.467, 2.807, -13.836], [-7.338, 5.117, -13.817], [-2.708, 7.164, -12.805], [-8.72, 2.099, -12.573], [-3.117, -0.945, -12.559], [-2.903, 5.096, -12.518], [-7.374, -2.502, -12.501], [-1.169, 2.79, -12.472], [-4.984, 1.18, -12.424], [-6.969, 3.508, -12.4], [-4.592, 3.338, -12.364], [-6.759, -0.198, -12.326], [-6.519, 5.77, -12.327], [-4.799, 2.767, -10.884], [-6.372, 0.034, -10.81], [-3.264, -0.031, -10.802], [-6.435, 5.492, -10.785], [-7.905, 2.828, -10.665], [-3.183, 5.493, -10.626], [-7.921, -2.725, -10.614], [-1.555, 2.716, -10.596], [-3.165, 1.813, -10.103], [-1.534, 4.605, -10.065], [-3.147, 7.372, -10.081], [-4.794, 4.625, -10.08], [-4.822, -0.939, -10.064], [-6.413, 1.844, -10.021], [-7.939, -0.93, -9.964], [-7.999, 4.609, -9.934], [-3.202, 1.839, -8.165], [-4.8, 4.595, -8.148], [-4.792, -0.931, -8.141], [-3.194, 7.379, -8.135], [-1.575, 4.611, -8.12], [-6.354, 1.83, -8.117], [-7.948, -0.907, -8.062], [-7.963, 4.607, -8.041], [-3.185, 5.528, -7.486], [-1.603, 2.771, -7.466], [-3.191, 0.002, -7.474], [-4.771, 2.766, -7.458], [-7.963, 2.752, -7.431], [-0.012, 0.003, -7.426], [-6.365, 5.526, -7.428], [-6.358, -0.0, -7.42], [-6.369, 0.002, -5.5], [-7.965, 2.756, -5.504], [-3.191, 0.002, -5.535], [-4.778, 2.764, -5.526], [-6.369, 5.527, -5.504], [-0.004, -0.0, -5.5], [-1.6, 2.761, -5.526], [-3.189, 5.523, -5.539], [-7.975, -0.916, -4.858], [-1.598, 4.602, -4.864], [-4.775, -0.917, -4.852], [-6.37, 1.845, -4.852], [-7.969, 4.603, -4.856], [-3.193, 7.36, -4.862], [-3.186, 1.84, -4.862], [-4.773, 4.604, -4.859], [-7.971, -0.92, -2.917], [-1.594, 4.602, -2.917], [-4.783, -0.92, -2.917], [-6.377, 1.841, -2.917], [-7.971, 4.602, -2.917], [-3.188, 7.363, -2.917], [-3.188, 1.841, -2.917], [-4.783, 4.602, -2.917], [-6.377, 0.0, -2.277], [-7.971, 2.761, -2.277], [-3.188, 0.0, -2.277], [-4.783, 2.761, -2.277], [-6.377, 5.522, -2.277], [0.0, 0.0, -2.277], [-1.594, 2.761, -2.277], [-3.188, 5.522, -2.277], [-6.377, 0.0, -0.32], [-7.971, 2.761, -0.32], [-3.188, 0.0, -0.32], [-4.783, 2.761, -0.32], [-6.377, 5.522, -0.32], [0.0, 0.0, -0.32], [-1.594, 2.761, -0.32], [-3.188, 5.522, -0.32], [-7.971, -0.92, 0.32], [-1.594, 4.602, 0.32], [-4.783, -0.92, 0.32], [-6.377, 1.841, 0.32], [-7.971, 4.602, 0.32], [-3.188, 7.363, 0.32], [-3.188, 1.841, 0.32], [-4.783, 4.602, 0.32], [-7.971, -0.92, 2.277], [-1.594, 4.602, 2.277], [-4.783, -0.92, 2.277], [-6.377, 1.841, 2.277], [-7.971, 4.602, 2.277], [-3.188, 7.363, 2.277], [-3.188, 1.841, 2.277], [-4.783, 4.602, 2.277], [-6.377, 0.0, 2.917], [-7.971, 2.761, 2.917], [-3.188, 0.0, 2.917], [-4.783, 2.761, 2.917], [-6.377, 5.522, 2.917], [0.0, 0.0, 2.917], [-1.594, 2.761, 2.917], [-3.188, 5.522, 2.917], [-6.376, -0.011, 4.93], [-7.985, 2.755, 4.888], [-3.181, 0.003, 4.876], [-4.79, 2.764, 4.877], [-6.381, 5.504, 4.885], [0.004, 0.01, 4.906], [-1.599, 2.768, 4.936], [-3.182, 5.534, 4.894], [-7.981, -0.924, 5.38], [-1.603, 4.627, 5.54], [-4.748, -0.946, 5.477], [-6.384, 1.858, 5.488], [-7.974, 4.589, 5.513], [-3.186, 7.374, 5.518], [-3.218, 1.834, 5.493], [-4.771, 4.605, 5.503], [-3.171, 7.401, 7.466], [-3.267, 1.838, 7.446], [-7.994, 4.551, 7.462], [-4.708, -0.97, 7.433], [-1.791, 2.803, 8.073], [-6.392, 1.814, 7.446], [-4.768, 4.602, 7.463], [-1.576, 8.12, 8.264], [-1.621, 4.618, 7.549], [-7.947, 2.708, 8.149], [-6.377, 5.48, 8.059], [-6.201, 0.009, 8.013], [-3.166, 0.01, 8.12], [-4.839, 2.775, 8.106], [-8.06, -0.962, 7.917], [-3.237, 5.579, 8.139], [-7.961, -0.586, 9.395], [-6.625, -0.361, 9.833], [-6.62, 5.234, 9.928], [-3.147, 0.31, 9.984], [-3.153, 6.086, 9.961], [-4.817, 2.822, 9.988], [-7.781, 4.386, 10.285], [-7.787, 2.871, 10.144], [-1.216, 2.593, 10.099], [-9.125, 5.051, 10.341], [-1.579, -0.365, 11.053], [-3.337, 2.023, 11.113], [-5.29, 4.413, 11.127], [-1.494, 5.796, 11.113], [-5.645, -1.542, 11.127], [-3.824, -0.161, 11.163], [-5.483, 2.2, 11.129], [-7.381, 0.935, 11.135], [-1.657, 3.575, 11.167], [-3.657, 5.788, 11.252], [-7.065, 2.971, 12.498], [-8.928, 5.272, 12.517], [-2.986, 0.508, 12.62], [-5.227, 0.652, 12.626], [-4.817, 2.848, 12.631], [-1.218, 2.005, 12.591], [-3.087, 4.28, 12.651], [-2.795, 6.507, 12.658], [-8.854, 1.468, 12.61], [-5.008, 6.611, 12.675], [-6.713, 5.172, 12.648], [-6.985, -0.788, 12.635], [-5.629, 2.232, 14.086], [-1.532, -0.166, 14.088], [-1.287, 5.816, 14.08], [-7.506, 4.52, 14.066], [-3.383, 2.117, 14.097], [-3.768, -0.078, 14.114], [-7.386, 0.767, 14.092], [-5.274, 4.432, 14.104], [-7.751, -1.462, 14.078], [-1.628, 3.584, 14.098], [-3.515, 5.894, 14.127], [-5.541, -1.544, 14.105], [-2.726, 6.538, 15.592], [-2.988, 0.553, 15.595], [-6.718, 5.155, 15.588], [-4.85, 2.854, 15.589], [-6.98, -0.823, 15.586], [-8.837, 1.478, 15.583], [-8.935, 5.246, 15.576], [-1.221, 2.021, 15.589], [-4.954, 6.628, 15.606], [-3.085, 4.322, 15.595], [-5.218, 0.65, 15.596], [-7.079, 2.95, 15.574], [-5.265, 4.434, 17.083], [-5.528, -1.549, 17.08], [-1.279, 5.816, 17.074], [-7.387, 0.754, 17.075], [-1.544, -0.165, 17.081], [-3.404, 2.134, 17.084], [-3.502, 5.906, 17.081], [-3.768, -0.074, 17.088], [-7.487, 4.521, 17.079], [-5.628, 2.226, 17.084], [-7.747, -1.462, 17.075], [-1.638, 3.602, 17.074], [-2.73, 6.542, 18.564], [-2.994, 0.559, 18.58], [-6.709, 5.156, 18.577], [-4.852, 2.857, 18.583], [-6.972, -0.826, 18.563], [-8.836, 1.478, 18.555], [-8.931, 5.246, 18.569], [-1.227, 2.025, 18.561], [-4.952, 6.632, 18.576], [-3.093, 4.33, 18.563], [-5.213, 0.648, 18.582], [-7.072, 2.947, 18.579], [-5.266, 4.431, 20.08], [-5.52, -1.551, 20.067], [-1.284, 5.826, 20.041], [-7.38, 0.756, 20.047], [-1.548, -0.164, 20.06], [-3.408, 2.131, 20.08], [-3.508, 5.912, 20.053], [-3.767, -0.077, 20.082], [-7.482, 4.523, 20.073], [-5.625, 2.22, 20.087], [-7.745, -1.458, 20.042], [-1.644, 3.607, 20.026]]}, "structure_relaxed_in_r2scan": {"lattice_angstrom": [[-1.594, 8.284, 0.0], [-7.971, -2.761, 0.0], [1.769, -2.936, 37.011]], "species": ["B", "V", "V", "B", "V", "B", "V", "V", "V", "B", "B", "B", "B", "B", "V", "B", "V", "V", "V", "V", "B", "V", "B", "B", "N", "B", "V", "V", "V", "V", "V", "V", "B", "B", "B", "N", "N", "N", "N", "N", "N", "N", "N", "Ga", "Ga", "Ga", "Ga", "Ga", "Ga", "Ga", "Ga", "N", "N", "N", "N", "N", "N", "N", "N", "Ga", "Ga", "Ga", "Ga", "Ga", "Ga", "Ga", "Ga", "N", "N", "N", "N", "N", "N", "N", "N", "Ga", "Ga", "Ga", "Ga", "Ga", "Ga", "Ga", "Ga", "N", "N", "N", "N", "N", "N", "N", "N", "Ga", "Ga", "Ga", "Ga", "Ga", "Ga", "Ga", "Ga", "N", "N", "N", "N", "N", "N", "N", "N", "Ga", "Ga", "Ga", "Ga", "Ga", "Ga", "Ga", "Ga", "N", "N", "N", "N", "N", "N", "N", "N", "Ga", "Ga", "Ga", "Ga", "Ga", "Ga", "Ga", "Ga", "N", "N", "N", "N", "N", "N", "N", "N", "Ga", "Ga", "Ga", "Ga", "Ga", "Ga", "Ga", "Ga", "N", "N", "N", "N", "Ga", "N", "N", "Ga", "N", "Ga", "Ga", "Ga", "Ga", "Ga", "N", "Ga", "B", "N", "N", "N", "N", "N", "B", "N", "N", "N", "V", "V", "V", "V", "V", "B", "B", "V", "B", "B", "V", "V", "B", "V", "B", "V", "V", "B", "B", "V", "B", "B", "B", "V", "V", "B", "V", "B", "V", "V", "B", "B", "B", "V", "B", "B", "B", "B", "B", "B", "V", "V", "V", "V", "V", "V", "V", "V", "V", "V", "V", "V", "B", "B", "B", "B", "B", "B", "B", "B", "B", "B", "B", "B", "V", "V", "V", "V", "V", "V", "V", "V", "V", "V", "V", "V", "B", "B", "B", "B", "B", "B"], "cartesian_positions_angstrom": [[-2.63, 7.146, -15.517], [-2.984, 4.928, -15.484], [-3.267, -1.053, -15.472], [-8.718, 2.072, -15.479], [-1.111, 2.626, -15.468], [-2.89, 1.159, -15.458], [-7.224, -2.433, -15.424], [-5.105, 1.235, -15.418], [-6.951, 3.54, -15.407], [-6.863, -0.239, -15.399], [-4.735, 3.435, -15.402], [-6.602, 5.733, -15.379], [-3.42, 6.517, -14.071], [-1.556, 4.206, -14.059], [-1.434, 0.449, -14.025], [-3.653, 0.532, -13.969], [-3.24, 2.744, -13.971], [-9.158, 3.656, -13.976], [-7.268, 1.351, -13.912], [-5.407, -0.987, -13.89], [-7.653, -0.84, -13.874], [-5.133, 5.002, -13.881], [-5.488, 2.797, -13.859], [-7.38, 5.096, -13.813], [-2.74, 7.166, -12.819], [-8.792, 2.046, -12.631], [-3.155, -0.93, -12.57], [-2.935, 5.096, -12.539], [-7.466, -2.546, -12.531], [-1.199, 2.745, -12.518], [-4.997, 1.198, -12.445], [-7.052, 3.415, -12.457], [-4.595, 3.346, -12.385], [-6.777, -0.186, -12.33], [-6.528, 5.749, -12.317], [-4.781, 2.768, -10.878], [-6.382, 0.038, -10.783], [-3.245, -0.036, -10.738], [-6.413, 5.535, -10.756], [-7.858, 2.871, -10.598], [-3.168, 5.498, -10.593], [-7.915, -2.734, -10.577], [-1.538, 2.704, -10.569], [-3.151, 1.822, -10.125], [-1.504, 4.607, -10.147], [-3.151, 7.374, -10.09], [-4.787, 4.631, -10.102], [-4.819, -0.924, -10.058], [-6.389, 1.856, -10.027], [-7.939, -0.931, -9.972], [-7.967, 4.642, -9.935], [-3.195, 1.844, -8.143], [-4.792, 4.597, -8.13], [-4.786, -0.924, -8.103], [-3.186, 7.38, -8.107], [-1.561, 4.614, -8.118], [-6.342, 1.829, -8.089], [-7.942, -0.908, -8.033], [-7.954, 4.617, -8.01], [-3.168, 5.523, -7.515], [-1.595, 2.781, -7.492], [-3.183, 0.009, -7.486], [-4.762, 2.768, -7.467], [-7.958, 2.754, -7.456], [-0.005, 0.005, -7.434], [-6.354, 5.528, -7.434], [-6.355, 0.001, -7.423], [-6.366, 0.004, -5.482], [-7.96, 2.759, -5.498], [-3.186, 0.005, -5.519], [-4.774, 2.766, -5.511], [-6.362, 5.528, -5.488], [0.0, 0.001, -5.484], [-1.596, 2.764, -5.519], [-3.183, 5.524, -5.532], [-7.974, -0.915, -4.873], [-1.593, 4.604, -4.882], [-4.771, -0.915, -4.865], [-6.367, 1.847, -4.867], [-7.965, 4.603, -4.872], [-3.19, 7.359, -4.879], [-3.181, 1.843, -4.877], [-4.767, 4.606, -4.874], [-7.971, -0.92, -2.917], [-1.594, 4.602, -2.917], [-4.783, -0.92, -2.917], [-6.377, 1.841, -2.917], [-7.971, 4.602, -2.917], [-3.188, 7.363, -2.917], [-3.188, 1.841, -2.917], [-4.783, 4.602, -2.917], [-6.377, 0.0, -2.277], [-7.971, 2.761, -2.277], [-3.188, 0.0, -2.277], [-4.783, 2.761, -2.277], [-6.377, 5.522, -2.277], [0.0, 0.0, -2.277], [-1.594, 2.761, -2.277], [-3.188, 5.522, -2.277], [-6.377, 0.0, -0.32], [-7.971, 2.761, -0.32], [-3.188, 0.0, -0.32], [-4.783, 2.761, -0.32], [-6.377, 5.522, -0.32], [0.0, 0.0, -0.32], [-1.594, 2.761, -0.32], [-3.188, 5.522, -0.32], [-7.971, -0.92, 0.32], [-1.594, 4.602, 0.32], [-4.783, -0.92, 0.32], [-6.377, 1.841, 0.32], [-7.971, 4.602, 0.32], [-3.188, 7.363, 0.32], [-3.188, 1.841, 0.32], [-4.783, 4.602, 0.32], [-7.971, -0.92, 2.277], [-1.594, 4.602, 2.277], [-4.783, -0.92, 2.277], [-6.377, 1.841, 2.277], [-7.971, 4.602, 2.277], [-3.188, 7.363, 2.277], [-3.188, 1.841, 2.277], [-4.783, 4.602, 2.277], [-6.377, 0.0, 2.917], [-7.971, 2.761, 2.917], [-3.188, 0.0, 2.917], [-4.783, 2.761, 2.917], [-6.377, 5.522, 2.917], [0.0, 0.0, 2.917], [-1.594, 2.761, 2.917], [-3.188, 5.522, 2.917], [-6.389, -0.006, 4.904], [-7.983, 2.779, 4.856], [-3.187, 0.018, 4.855], [-4.798, 2.78, 4.852], [-6.385, 5.519, 4.865], [-0.005, 0.04, 4.885], [-1.597, 2.777, 4.902], [-3.204, 5.558, 4.858], [-7.989, -0.908, 5.552], [-1.616, 4.649, 5.489], [-4.756, -0.93, 5.485], [-6.39, 1.862, 5.483], [-7.991, 4.616, 5.518], [-3.186, 7.4, 5.527], [-3.222, 1.853, 5.491], [-4.781, 4.616, 5.513], [-3.175, 7.439, 7.456], [-3.286, 1.869, 7.422], [-8.002, 4.587, 7.444], [-4.688, -0.953, 7.423], [-1.825, 2.902, 8.008], [-6.402, 1.835, 7.418], [-4.774, 4.616, 7.455], [-1.579, 8.149, 8.322], [-1.654, 4.693, 7.423], [-7.986, 2.726, 8.107], [-6.386, 5.494, 8.08], [-6.168, 0.041, 8.017], [-3.153, 0.052, 8.139], [-4.859, 2.792, 8.137], [-8.048, -0.917, 7.736], [-3.242, 5.616, 8.134], [-7.984, -0.522, 9.282], [-6.65, -0.438, 9.788], [-6.602, 5.168, 9.917], [-3.1, 0.32, 9.996], [-3.083, 6.066, 9.952], [-4.841, 2.766, 10.008], [-7.783, 4.345, 10.258], [-7.864, 2.84, 10.02], [-1.199, 2.822, 9.842], [-9.102, 5.072, 10.365], [-1.57, -0.363, 11.118], [-3.342, 2.005, 11.155], [-5.324, 4.365, 11.176], [-1.454, 5.747, 11.106], [-5.655, -1.61, 11.158], [-3.814, -0.222, 11.141], [-5.517, 2.141, 11.147], [-7.367, 0.883, 11.115], [-1.631, 3.423, 11.168], [-3.664, 5.756, 11.205], [-7.023, 2.939, 12.603], [-8.879, 5.248, 12.534], [-2.964, 0.47, 12.648], [-5.2, 0.6, 12.651], [-4.798, 2.799, 12.664], [-1.2, 1.937, 12.709], [-3.061, 4.24, 12.644], [-2.76, 6.468, 12.67], [-8.835, 1.417, 12.604], [-4.973, 6.576, 12.68], [-6.687, 5.144, 12.699], [-6.975, -0.813, 12.672], [-5.601, 2.186, 14.122], [-1.51, -0.215, 14.126], [-1.254, 5.776, 14.108], [-7.484, 4.49, 14.108], [-3.366, 2.08, 14.136], [-3.744, -0.118, 14.135], [-7.36, 0.726, 14.135], [-5.252, 4.388, 14.14], [-7.708, -1.508, 14.123], [-1.602, 3.558, 14.117], [-3.486, 5.849, 14.133], [-5.515, -1.582, 14.143], [-2.703, 6.496, 15.614], [-2.969, 0.511, 15.624], [-6.698, 5.118, 15.623], [-4.829, 2.813, 15.623], [-6.955, -0.859, 15.621], [-8.816, 1.44, 15.608], [-8.916, 5.208, 15.603], [-1.2, 1.984, 15.612], [-4.931, 6.588, 15.622], [-3.065, 4.282, 15.609], [-5.196, 0.612, 15.623], [-7.054, 2.912, 15.603], [-5.239, 4.395, 17.113], [-5.502, -1.59, 17.112], [-1.254, 5.776, 17.102], [-7.361, 0.717, 17.107], [-1.518, -0.207, 17.107], [-3.38, 2.095, 17.118], [-3.478, 5.867, 17.096], [-3.743, -0.115, 17.108], [-7.46, 4.485, 17.103], [-5.602, 2.188, 17.109], [-7.721, -1.498, 17.1], [-1.614, 3.569, 17.092], [-2.712, 6.5, 18.585], [-2.974, 0.516, 18.602], [-6.687, 5.116, 18.602], [-4.83, 2.816, 18.61], [-6.952, -0.863, 18.588], [-8.818, 1.438, 18.579], [-8.912, 5.205, 18.588], [-1.212, 1.986, 18.576], [-4.933, 6.59, 18.596], [-3.076, 4.29, 18.582], [-5.194, 0.611, 18.608], [-7.051, 2.909, 18.6], [-5.239, 4.386, 20.105], [-5.495, -1.591, 20.097], [-1.261, 5.792, 20.064], [-7.358, 0.721, 20.079], [-1.523, -0.203, 20.08], [-3.385, 2.085, 20.109], [-3.484, 5.874, 20.069], [-3.738, -0.12, 20.1], [-7.453, 4.487, 20.087], [-5.599, 2.183, 20.108], [-7.723, -1.492, 20.055], [-1.623, 3.574, 20.044]]}}, {"contact_face": "(010)", "contact_strains_percent": [5.2, -6.6], "area_angstrom2": 35.2, "formula": "B24Ga32N38V32", "electron_barrier_eV": 0.89, "hole_barrier_eV": 2.27, "interface_energy_J_per_m2": 1.14, "rough_electron_barrier_at_the_opposite_face_eV": 1.23, "k_mesh": [6, 6, 1], "largest_force_eV_per_angstrom": 0.057, "relaxation_settled": true, "thickest_mixed_layer_angstrom": 0.0, "contact_atoms": 56, "contact_atoms_over_3.6_angstrom_from_the_semiconductors": 32, "structure_from_the_learned_potential": {"lattice_angstrom": [[6.377, 0.0, 0.0], [-3.188, 5.523, 0.0], [4.247, -2.106, 36.997]], "species": ["B", "B", "B", "B", "V", "V", "V", "V", "V", "V", "V", "N", "N", "V", "N", "N", "N", "N", "Ga", "Ga", "Ga", "Ga", "N", "N", "N", "N", "Ga", "Ga", "Ga", "Ga", "N", "N", "N", "N", "Ga", "Ga", "Ga", "Ga", "N", "N", "N", "N", "Ga", "Ga", "Ga", "Ga", "N", "N", "N", "N", "Ga", "Ga", "Ga", "Ga", "N", "N", "N", "N", "Ga", "Ga", "Ga", "Ga", "N", "N", "N", "N", "Ga", "Ga", "Ga", "Ga", "N", "N", "Ga", "Ga", "N", "N", "Ga", "Ga", "N", "N", "N", "N", "V", "V", "V", "V", "V", "V", "V", "V", "B", "B", "B", "B", "B", "B", "B", "B", "V", "V", "V", "V", "V", "V", "V", "V", "B", "B", "B", "B", "B", "B", "B", "B", "V", "V", "V", "V", "V", "V", "V", "V", "B", "B", "B", "B"], "cartesian_positions_angstrom": [[0.39, 4.766, -15.109], [1.979, 2.015, -15.104], [4.37, 3.388, -15.096], [5.97, 0.63, -15.097], [-1.612, 5.45, -14.518], [3.986, 1.319, -14.516], [2.355, 4.082, -14.357], [0.004, 2.722, -14.356], [4.455, 3.212, -12.694], [6.074, 0.456, -12.694], [1.954, 2.063, -12.661], [-1.643, 5.508, -12.628], [3.969, 1.377, -12.624], [0.17, 5.148, -12.513], [1.651, 2.657, -10.806], [-1.6, 2.899, -10.7], [6.258, 0.056, -10.687], [0.047, 5.416, -10.575], [-0.036, 1.898, -10.08], [3.282, 1.797, -10.058], [-1.662, 4.693, -10.024], [1.638, 4.509, -10.019], [-0.003, 1.863, -8.128], [3.207, 1.833, -8.112], [1.609, 4.564, -8.086], [-1.615, 4.631, -8.08], [0.008, 5.512, -7.466], [-1.594, 2.784, -7.46], [6.364, 0.02, -7.45], [1.606, 2.736, -7.448], [-0.005, 0.008, -5.507], [4.784, 2.766, -5.513], [0.005, 5.52, -5.516], [1.598, 2.753, -5.506], [1.595, 4.599, -4.866], [3.195, 1.837, -4.865], [-1.594, 4.608, -4.869], [-0.002, 1.845, -4.862], [1.594, 4.602, -2.917], [3.188, 1.841, -2.917], [-1.594, 4.602, -2.917], [0.0, 1.841, -2.917], [0.0, 0.0, -2.277], [4.783, 2.761, -2.277], [0.0, 5.522, -2.277], [1.594, 2.761, -2.277], [0.0, 0.0, -0.32], [4.783, 2.761, -0.32], [0.0, 5.522, -0.32], [1.594, 2.761, -0.32], [1.594, 4.602, 0.32], [3.188, 1.841, 0.32], [-1.594, 4.602, 0.32], [0.0, 1.841, 0.32], [1.594, 4.602, 2.277], [3.188, 1.841, 2.277], [-1.594, 4.602, 2.277], [0.0, 1.841, 2.277], [0.0, 0.0, 2.917], [4.783, 2.761, 2.917], [0.0, 5.522, 2.917], [1.594, 2.761, 2.917], [-0.01, -0.006, 4.886], [4.773, 2.755, 4.886], [0.007, 5.526, 4.898], [1.601, 2.765, 4.898], [1.589, 4.599, 5.523], [3.184, 1.838, 5.522], [-1.592, 4.604, 5.463], [0.002, 1.842, 5.464], [-1.601, 4.6, 7.418], [-0.008, 1.838, 7.419], [3.201, 5.533, 8.048], [4.795, 2.772, 8.048], [3.173, 1.832, 7.559], [1.579, 4.593, 7.559], [1.548, 2.735, 8.155], [-0.046, 5.496, 8.155], [1.439, 2.658, 10.146], [-0.155, 5.419, 10.146], [5.426, 1.279, 10.286], [3.831, 4.04, 10.286], [1.896, 4.766, 10.52], [3.49, 2.005, 10.52], [-0.601, 3.323, 10.545], [0.994, 0.562, 10.545], [-0.146, 5.428, 12.184], [1.448, 2.667, 12.184], [3.832, 4.043, 12.239], [5.426, 1.281, 12.239], [-0.55, 3.354, 12.84], [1.044, 0.593, 12.84], [1.842, 4.735, 12.841], [3.436, 1.974, 12.841], [2.24, 1.283, 13.876], [0.646, 4.044, 13.876], [4.632, 2.664, 13.899], [3.037, 5.425, 13.899], [2.636, 3.353, 14.544], [4.23, 0.592, 14.544], [-1.344, 4.737, 14.541], [0.25, 1.976, 14.542], [2.242, 1.284, 16.199], [0.648, 4.045, 16.199], [4.633, 2.664, 16.202], [3.039, 5.426, 16.202], [2.64, 3.354, 16.858], [4.234, 0.593, 16.859], [-1.345, 4.735, 16.857], [0.249, 1.974, 16.859], [1.445, 2.664, 17.888], [-0.15, 5.424, 17.888], [3.836, 4.044, 17.886], [5.43, 1.283, 17.89], [1.844, 4.735, 18.545], [3.437, 1.975, 18.545], [1.046, 0.593, 18.545], [-0.548, 3.356, 18.545], [1.44, 2.662, 20.206], [-0.143, 5.43, 20.206], [3.837, 4.045, 20.19], [5.432, 1.283, 20.212], [1.836, 4.748, 20.864], [3.446, 1.96, 20.866], [1.041, 0.607, 20.864], [-0.538, 3.342, 20.866]]}, "structure_relaxed_in_r2scan": {"lattice_angstrom": [[6.377, 0.0, 0.0], [-3.188, 5.523, 0.0], [4.238, -2.082, 37.08]], "species": ["B", "B", "B", "B", "V", "V", "V", "V", "V", "V", "V", "N", "N", "V", "N", "N", "N", "N", "Ga", "Ga", "Ga", "Ga", "N", "N", "N", "N", "Ga", "Ga", "Ga", "Ga", "N", "N", "N", "N", "Ga", "Ga", "Ga", "Ga", "N", "N", "N", "N", "Ga", "Ga", "Ga", "Ga", "N", "N", "N", "N", "Ga", "Ga", "Ga", "Ga", "N", "N", "N", "N", "Ga", "Ga", "Ga", "Ga", "N", "N", "N", "N", "Ga", "Ga", "Ga", "Ga", "N", "N", "Ga", "Ga", "N", "N", "Ga", "Ga", "N", "N", "N", "N", "V", "V", "V", "V", "V", "V", "V", "V", "B", "B", "B", "B", "B", "B", "B", "B", "V", "V", "V", "V", "V", "V", "V", "V", "B", "B", "B", "B", "B", "B", "B", "B", "V", "V", "V", "V", "V", "V", "V", "V", "B", "B", "B", "B"], "cartesian_positions_angstrom": [[0.381, 4.744, -15.101], [1.976, 1.985, -15.111], [4.362, 3.364, -15.113], [5.962, 0.607, -15.112], [-1.615, 5.424, -14.548], [3.978, 1.295, -14.554], [2.36, 4.061, -14.393], [-0.016, 2.693, -14.402], [4.451, 3.165, -12.678], [6.087, 0.432, -12.721], [1.985, 2.013, -12.656], [-1.659, 5.452, -12.632], [4.012, 1.326, -12.643], [0.168, 5.103, -12.6], [1.655, 2.652, -10.808], [-1.618, 2.903, -10.692], [6.258, 0.068, -10.681], [0.037, 5.416, -10.587], [-0.044, 1.906, -10.098], [3.278, 1.777, -10.059], [-1.664, 4.705, -10.03], [1.627, 4.512, -10.042], [-0.005, 1.867, -8.121], [3.205, 1.833, -8.104], [1.607, 4.569, -8.085], [-1.617, 4.633, -8.073], [0.008, 5.51, -7.472], [-1.596, 2.785, -7.467], [6.36, 0.023, -7.46], [1.603, 2.741, -7.456], [-0.01, 0.012, -5.505], [4.78, 2.769, -5.51], [0.001, 5.523, -5.512], [1.595, 2.756, -5.504], [1.592, 4.602, -4.873], [3.191, 1.84, -4.872], [-1.599, 4.611, -4.876], [-0.006, 1.848, -4.868], [1.594, 4.602, -2.917], [3.188, 1.841, -2.917], [-1.594, 4.602, -2.917], [0.0, 1.841, -2.917], [0.0, 0.0, -2.277], [4.783, 2.761, -2.277], [0.0, 5.522, -2.277], [1.594, 2.761, -2.277], [0.0, 0.0, -0.32], [4.783, 2.761, -0.32], [0.0, 5.522, -0.32], [1.594, 2.761, -0.32], [1.594, 4.602, 0.32], [3.188, 1.841, 0.32], [-1.594, 4.602, 0.32], [0.0, 1.841, 0.32], [1.594, 4.602, 2.277], [3.188, 1.841, 2.277], [-1.594, 4.602, 2.277], [0.0, 1.841, 2.277], [0.0, 0.0, 2.917], [4.783, 2.761, 2.917], [0.0, 5.522, 2.917], [1.594, 2.761, 2.917], [-0.011, -0.005, 4.865], [4.772, 2.756, 4.865], [0.014, 5.532, 4.883], [1.608, 2.77, 4.883], [1.595, 4.604, 5.548], [3.189, 1.842, 5.548], [-1.592, 4.605, 5.473], [0.003, 1.843, 5.473], [-1.584, 4.603, 7.392], [0.011, 1.841, 7.392], [3.25, 5.551, 8.105], [4.844, 2.79, 8.105], [3.19, 1.839, 7.562], [1.596, 4.6, 7.562], [1.549, 2.732, 8.157], [-0.045, 5.494, 8.157], [1.416, 2.658, 10.174], [-0.179, 5.419, 10.174], [5.397, 1.276, 10.426], [3.803, 4.038, 10.424], [1.892, 4.777, 10.547], [3.486, 2.017, 10.546], [-0.678, 3.291, 10.544], [0.917, 0.528, 10.544], [-0.169, 5.426, 12.222], [1.425, 2.663, 12.221], [3.814, 4.045, 12.326], [5.409, 1.283, 12.326], [-0.566, 3.356, 12.89], [1.029, 0.594, 12.89], [1.818, 4.732, 12.889], [3.413, 1.972, 12.889], [2.22, 1.283, 13.93], [0.626, 4.044, 13.93], [4.615, 2.664, 13.961], [3.02, 5.425, 13.96], [2.613, 3.352, 14.617], [4.208, 0.59, 14.618], [-1.357, 4.737, 14.618], [0.236, 1.976, 14.618], [2.228, 1.283, 16.257], [0.631, 4.045, 16.258], [4.615, 2.666, 16.259], [3.025, 5.422, 16.258], [2.624, 3.354, 16.917], [4.219, 0.592, 16.919], [-1.36, 4.735, 16.917], [0.233, 1.973, 16.919], [1.43, 2.665, 17.955], [-0.165, 5.424, 17.955], [3.821, 4.045, 17.951], [5.415, 1.283, 17.957], [1.828, 4.736, 18.611], [3.421, 1.973, 18.612], [1.033, 0.594, 18.611], [-0.566, 3.353, 18.611], [1.419, 2.667, 20.26], [-0.149, 5.416, 20.26], [3.82, 4.047, 20.24], [5.418, 1.278, 20.27], [1.826, 4.741, 20.93], [3.431, 1.965, 20.926], [1.029, 0.6, 20.927], [-0.559, 3.343, 20.928]]}}], "notes_on_the_results": {"notes": ["in cell 2 one or more of the contact's atoms have at least four N neighbours, as in their nitride, which the mixed layer's thickness can miss; the barrier is that of this reacted interface", "in cells 1 and 2 the two interfaces together hold much more N than the semiconductor's formula gives, as the search could add and remove atoms; a real contact with less N to draw on could have another barrier", "at electron barriers under 0.29 eV the Fermi level is inside r²SCAN's own conduction band, whose electrons may hold the barrier up", "the search could add or remove atoms at the chemical potentials given, as if from a reservoir, and the interface energy includes what that gained; had the two crystals been their only source, with pure elements left over, the same cells would give 3.67 J/m², or less if those elements reacted in turn"]}, "run_times": ["structure search with the learned potential PET-MAD, 6 runs (112 to 255 atoms): 630 to 2,360 s each on 16 vCPUs (AMD EPYC, Intel Xeon).", "r²SCAN relaxation in our DFT code, 2 runs (126 to 255 atoms): 85 to 861 s each on 16 vCPUs (AMD EPYC).", "r²SCAN single point in our DFT code (255 atoms): 727 s on 60 vCPUs (AMD EPYC).", "r²SCAN single point in our DFT code (126 atoms): 363 s on 16 vCPUs (Intel Xeon)."]}